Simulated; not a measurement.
{"formula": "Ba8CuGa2", "space_group": "C2/m", "property": "electric field gradients and quadrupole couplings", "method": {"name": "r²SCAN", "program": "dft", "known_error": "In our tests on 74 crystals, none a known magnet or with a U, 83 quadrupole couplings lay typically 10% from the measured ones, but small ones can be far off, and in four salts with nearly degenerate d orbitals Fe's Mössbauer splittings were mostly 1.6 to 3 times too large."}, "notes": ["The gradients are for atoms at rest. Vzz is the tensor's principal value of largest size. A coupling is the size of eQVzz/h, for the isotope's tabulated quadrupole moment Q (Stone, IAEA, INDC(NDS)-0833, 2021). A site's number counts its element's sites in the structure's order.", "The gradients are those of the magnetic state, whose order, uneven filling of the orbitals or slight distortion can give a site a gradient or an asymmetry that the structure's symmetry forbids. Where it makes a site's atoms differ, the largest is given. An NQR line leaves out the hyperfine field of that order, which would split it."], "caution": "Some of these results are doubtful; see the notes after them.", "values": {"sites": {"Ba1": {"Vzz_1e21_V_per_m2": -6.95, "asymmetry": 0.98, "isotope": "137Ba", "quadrupole_coupling_size_MHz": 39.6, "highest_NQR_line_MHz": 22.8}, "Ba2": {"Vzz_1e21_V_per_m2": -1.0, "asymmetry": 0.88, "isotope": "137Ba", "quadrupole_coupling_size_MHz": 5.71, "highest_NQR_line_MHz": 3.2}, "Ba3": {"Vzz_1e21_V_per_m2": 2.01, "asymmetry": 0.35, "isotope": "137Ba", "quadrupole_coupling_size_MHz": 11.5, "highest_NQR_line_MHz": 5.84}, "Ba4": {"Vzz_1e21_V_per_m2": -3.93, "asymmetry": 0.34, "isotope": "137Ba", "quadrupole_coupling_size_MHz": 22.4, "highest_NQR_line_MHz": 11.4}, "Cu": {"Vzz_1e21_V_per_m2": 2.35, "asymmetry": 0.41, "Vzz_axis": "along b", "isotope": "63Cu", "quadrupole_coupling_size_MHz": 12.5, "highest_NQR_line_MHz": 6.41}, "Ga": {"Vzz_1e21_V_per_m2": -3.98, "asymmetry": 0.79, "isotope": "69Ga", "quadrupole_coupling_size_MHz": 16.5, "highest_NQR_line_MHz": 9.05}}}, "structure": {"cell": {"a": 21.366, "b": 5.693, "c": 8.072, "beta": 103.43}, "sites": [["Ba", "4i", 0.0936, 0, 0.4339], ["Ba", "4i", 0.1645, 0, 0.9662], ["Ba", "4i", 0.2872, 0, 0.6796], ["Ba", "4i", 0.4588, 0, 0.1943], ["Cu", "2a", 0, 0, 0], ["Ga", "4i", 0.3092, 0, 0.2775]], "relaxed_in": "r²SCAN", "starting_structure": "a calculated one from the Alexandria database"}, "ground_state": {"method": "r²SCAN", "program": "dft", "energy_above_hull_meV_per_atom": 34, "magnetic_order": "antiferromagnetic"}, "notes_on_the_results": {"notes": ["By Löwdin's projections, Cu's d orbitals hold 9.81 electrons, and dxy + dx²−y² − (dxz + dyz)/2 − dz² is 0.00, with z along the axis of Vzz. These counts move charge from anions to cations, so they compare only between sites with like neighbours, and to about 0.03 electron. A positive imbalance makes Vzz more positive, but uneven p orbitals, which aren't counted, often outweigh it.", "At Ba1, Ba2, Ba3, Ba4 and Ga, a coarser mesh of k-points may change the gradient by up to a quarter, or by 0.04 × 10²¹ V/m² where it is small.", "Where the asymmetry is near 1, Vzz's sign and axis say little.", "The remaining notes are on the crystal's structure and ground state.", "Only some starts reach its moments, and DFT often gives such a metal moments that the real one lacks, so this one's may not be real."]}, "run_times": {"this_property": ["r²SCAN single point with electric field gradients, with its SCF unconverged (22 atoms, 225 k-points, spin-polarised): 11 min on 16 vCPUs (AMD EPYC).", "r²SCAN single point with electric field gradients (22 atoms, 225 k-points, spin-polarised): 16 min on 32 vCPUs (AMD EPYC).", "r²SCAN single point with electric field gradients (22 atoms, 120 k-points, spin-polarised): 29 min on 16 vCPUs (Intel Xeon).", "r²SCAN single point (22 atoms, 100 k-points, spin-polarised): 17 min on 16 vCPUs (AMD EPYC).", "Together these used 24 vCPU-hours."]}}